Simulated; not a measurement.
{"formula": "RbPa(BO3)2", "space_group": "C2/c", "property": "orbital make-up of the electronic states", "method": {"name": "r²SCAN, with Löwdin's projections of the states", "program": "our DFT code", "known_error": "In our tests on 61 crystals, our DFT code and VASP agreed within 0.05 eV on a centre and 1 point on a share nine times in ten, but another choice of orbitals often changes a share by 10 to 60% of itself, and typically moves a centre by 0.1 eV, or by 0.3 for an early metal's d and 0.7 for a metal's p."}, "notes": ["Our DFT code projects the states on free atoms' orbitals, made orthogonal by Löwdin's method, and our own script averages over energy, so counts and shares are approximate.", "A shell's centre is the mean energy of the middle 80% of its filled states, over all its element's atoms, and its marks are the means around their 10% and 90% points. Its count includes its share of the bonds, so a formally empty shell has one too.", "What a shell has below the lowest energy that is counted, as in the 2s bands of N, O and F, is left out, so its count can be short.", "Energies are from the valence-band top, and states are counted down to −12 eV, or −17 for Rb 4p. A shell may have gaps between its marks, so its centre is a mean and needn't be a level. Weight in a distant band can pull a mark far out, and the centre too.", "In reality the 5f states of Pa are much changed by spin–orbit coupling and by correlation, which are left out, so their figures are only a rough guide.", "The shares of the highest filled and the lowest empty state are means over any states that are degenerate with them. Those within 0.3 eV can differ, since a flatter band nearby can outweigh that state.", "The rest of the states lies in shells that aren't named, such as most elements' outer s, or in no orbital, as between the atoms. Most metals' empty p shells aren't projected on, so their neighbours' counts and shares take in part of that weight.", "The d shell of Pa is wide enough to take in part of the neighbours' states, so its weight in the filled states can be too high.", "These states are calculated without spin–orbit coupling, which would split Rb 4p.", "The remaining notes are on the crystal's structure and ground state.", "Few compounds of Pa have been made, so a missing competing phase is likelier than usual.", "Where empty 5f levels set the gap, that in r²SCAN can be far narrower than a hybrid functional's, and we haven't tested it against measurement.", "With spin–orbit coupling a gap in r²SCAN is usually too narrow, so it needn't be nearer the real one than the gap without."], "structure": {"cell": {"a": 8.892, "b": 10.008, "c": 7.137, "beta": 106.9}, "sites": [["Rb", "4e", 0, 0.1019, 0.25], ["Pa", "4e", 0, 0.6752, 0.25], ["B", "8f", 0.205, 0.396, 0.2043], ["O", "8f", 0.0943, 0.325, 0.0648], ["O", "8f", 0.1528, 0.1615, 0.7032], ["O", "8f", 0.1754, 0.4751, 0.7487]], "relaxed_in": "r²SCAN", "starting_structure": "a calculated one from the Alexandria database"}, "values": {"filled_shells": {"Rb 4p": {"electrons_per_atom": 6.0, "centre_eV": -8.46, "lower_mark_eV": -8.6, "upper_mark_eV": -8.3}, "Pa 6d": {"electrons_per_atom": 1.6, "centre_eV": -3.45, "lower_mark_eV": -6.0, "upper_mark_eV": -1.1}, "Pa 5f": {"electrons_per_atom": 1.4, "centre_eV": -1.92, "lower_mark_eV": -4.4, "upper_mark_eV": -0.4}, "B 2p": {"electrons_per_atom": 1.0, "centre_eV": -3.89, "lower_mark_eV": -5.2, "upper_mark_eV": -2.8}, "O 2p": {"electrons_per_atom": 4.8, "centre_eV": -2.31, "lower_mark_eV": -5.3, "upper_mark_eV": -0.4}}, "shares_within_0.3_eV_of_the_valence_band_top_percent": {"O 2p": 89, "Pa 5f": 5, "Pa 6d": 2, "the rest": 3}, "shares_within_0.3_eV_of_the_conduction_band_bottom_percent": {"Pa 5f": 99}, "shares_of_the_highest_filled_state_percent": {"O 2p": 90, "Pa 5f": 3, "Pa 6d": 3, "the rest": 4}, "shares_of_the_lowest_empty_state_percent": {"Pa 5f": 99}}, "ground_state": {"method": "r²SCAN", "program": "our DFT code", "energy_above_hull_meV_per_atom": 29, "magnetic_order": "none"}, "notes_on_the_results": {"notes": ["The highest energy at which Rb 4p holds most of the states is −8.36 eV, and the next band begins 1.90 eV above that."]}, "run_times": {"this_property": ["Our DFT code, r²SCAN single point with density of states (20 atoms, 4×4×4 k-mesh, 648-point k-mesh for the density of states): 75 s on 16 vCPUs (Intel Xeon)."]}}